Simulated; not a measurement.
{"formula": "Mg2Ag5In", "space_group": "Pbam", "property": "Bader charges", "method": {"name": "r²SCAN, with Bader's analysis of the density", "program": "our DFT code", "known_error": "In our tests on over 100 crystals, our DFT code's and VASP's mean charges of an element differed by 0.01 e in the median, and by about 0.3 e at most, in perchlorates, where our DFT code's match a calculation with all the electrons."}, "notes": ["Sites are numbered by element in the order of the structure's list, and are given only where an element's atoms differ by 0.05 e or more.", "A Bader charge is not an oxidation state: in a salt it's usually smaller, and in an alloy it also counts how the atoms share the space.", "Our own script averages the atoms' charges, and gives any maximum of the density on a bond between two like atoms of a non-metal or metalloid to those atoms.", "Electrons between the atoms, as in an electride, count as an atom's unless the density has a maximum there."], "structure": {"cell": {"a": 5.799, "b": 11.596, "c": 4.322}, "sites": [["Mg", "4g", 0.2132, 0.1316, 0], ["Ag", "2b", 0, 0, 0.5], ["Ag", "4g", 0.2257, 0.3768, 0], ["Ag", "4h", 0.0388, 0.7501, 0.5], ["In", "2d", 0, 0.5, 0.5]], "relaxed_in": "r²SCAN", "starting_structure": "a calculated one from the Alexandria database"}, "values": {"mean_charges_e": {"Mg": 1.57, "Ag": -0.62, "In": -0.03}, "charges_of_unlike_sites_e": {"Ag1": -0.65, "Ag2": -0.68, "Ag3": -0.55}, "mean_basin_volumes_Å3": {"Mg": 6.3, "Ag": 22.2, "In": 21.9}}, "ground_state": {"method": "r²SCAN", "program": "our DFT code", "energy_above_hull_meV_per_atom": 12, "magnetic_order": "none"}, "run_times": {"this_property": ["Our DFT code, r²SCAN single point with Bader charges (16 atoms, 288 k-points): 20 s on 16 vCPUs (AMD EPYC)."]}}